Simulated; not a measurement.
{"formula": "BaPrMn2O5", "space_group": "P4/mmm", "property": "Bader charges", "method": {"name": "r²SCAN+U (U = 1.7 eV on Mn), with Bader's analysis of the density", "program": "our DFT code", "known_error": "In our tests on ten compounds of lanthanides with 4f in the core, our DFT code's charge on the lanthanide was 0.03 to 0.08 e higher than VASP's, and no other element's differed by more."}, "notes": ["A Bader charge is not an oxidation state: in a salt it's usually smaller, and in an alloy it also counts how the atoms share the space.", "Our own script averages the atoms' charges, and gives any maximum of the density on a bond between two like atoms of a non-metal or metalloid to those atoms.", "Electrons between the atoms, as in an electride, count as an atom's unless the density has a maximum there.", "The remaining notes are on the crystal's structure and ground state.", "Pr is calculated as trivalent, with its 4f electrons held in the core, so their moment and levels are left out. Its PAW file is pslibrary's, regenerated with an added f projector that was set by agreement with VASP.", "r²SCAN+U can choose the wrong magnetic order, or give one to a crystal that really has none."], "caution": "The crystal's structure or ground state is in some doubt; see the notes after the results.", "structure": {"cell": {"a": 3.992, "c": 7.743}, "sites": [["Ba", "1a", 0, 0, 0], ["Pr", "1b", 0, 0, 0.5], ["Mn", "2h", 0.5, 0.5, 0.2596], ["O", "1c", 0.5, 0.5, 0], ["O", "4i", 0, 0.5, 0.3033]], "relaxed_in": "r²SCAN+U (U = 1.7 eV on Mn)", "starting_structure": "a calculated one from the Materials Project"}, "values": {"mean_charges_e": {"Ba": 1.57, "Pr": 2.2, "Mn": 1.57, "O": -1.38}, "mean_basin_volumes_Å3": {"Ba": 22.4, "Pr": 16.2, "Mn": 9.8, "O": 13.1}}, "ground_state": {"method": "r²SCAN+U", "program": "our DFT code", "energy_above_hull_meV_per_atom": 0, "magnetic_order_without_4f_moments": "antiferromagnetic", "kind_of_order_is_decided_in_this_method": false}, "notes_on_the_results": {"notes": ["The remaining notes are on the crystal's structure and ground state.", "The Mn ions lie on a symmetry axis and, by a rough count from the net moment, may have their d level partly filled, and no run started from a Jahn–Teller distortion that alternates from ion to ion. So r²SCAN+U could have missed a gap that needs such a distortion, or an order of the orbitals or charges.", "The crystal comes out as a metal with its U, which suits insulators: a U favours moments, and an order of charges or orbitals that would open a gap can be missed."]}, "run_times": {"this_property": ["Our DFT code, r²SCAN+U single point with Bader charges (9 atoms, 810 k-points, spin-polarised): 75 s on 4 vCPUs (AMD EPYC)."]}}